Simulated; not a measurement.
{"formula": "C10H18CdN4O8", "space_group": "C2/m", "property": "Bader charges", "method": {"name": "r²SCAN+rVV10, with Bader's analysis of the density", "program": "our DFT code", "known_error": "In our tests on over 100 crystals, our DFT code's and VASP's mean charges of an element differed by 0.01 e in the median, and by about 0.3 e at most, in perchlorates, where our DFT code's match a calculation with all the electrons."}, "notes": ["Sites are numbered by element in the order of the structure's list, and are given only where an element's atoms differ by 0.05 e or more.", "A Bader charge is not an oxidation state: in a salt it's usually smaller, and in an alloy it also counts how the atoms share the space.", "Our own script averages the atoms' charges, and gives any maximum of the density on a bond between two like atoms of a non-metal or metalloid to those atoms.", "The remaining notes are on the crystal's structure and ground state.", "In a crystal of molecules, the gap in r²SCAN+rVV10 was typically 35 to 45% narrower than by G₀W₀ in our tests."], "values": {"mean_charges_e": {"N": -0.85, "H": 0.37, "Cd": 1.37, "C": 0.54, "O": -1.27}, "charges_of_unlike_sites_e": {"N1": -0.8, "N2": -0.9, "H1": 0.1, "H2": 0.54, "H3": 0.04, "H4": 0.08, "H5": 0.64, "H6": 0.62, "C1": 0.52, "C2": 0.0, "C3": 1.7, "C4": 0.49, "C5": 0.0, "O1": -1.3, "O2": -1.27, "O3": -1.25}, "mean_basin_volumes_Å3": {"N": 13.1, "H": 3.8, "Cd": 15.1, "C": 8.5, "O": 17.4}}, "structure": {"cell": {"a": 15.171, "b": 7.017, "c": 7.296, "beta": 111.88}, "sites": [["N", "4i", 0.1376, 0, 0.2799], ["N", "4i", 0.2277, 0, 0.2834], ["H", "4i", 0.0838, 0, 0.5048], ["H", "4i", 0.2389, 0, 0.1521], ["H", "4i", 0.4083, 0, 0.3693], ["H", "8j", 0.0699, 0.3755, 0.4062], ["H", "8j", 0.0878, 0.3288, 0.932], ["H", "8j", 0.1268, 0.1556, 0.8502], ["Cd", "2a", 0, 0, 0], ["C", "4i", 0.1463, 0, 0.4676], ["C", "4i", 0.2426, 0, 0.5934], ["C", "4i", 0.2828, 0, 0.8092], ["C", "4i", 0.2931, 0, 0.4673], ["C", "4i", 0.3958, 0, 0.5068], ["O", "4i", 0.2256, 0, 0.9008], ["O", "4i", 0.3721, 0, 0.8955], ["O", "8j", 0.0677, 0.2146, 0.8469]], "relaxed_in": "r²SCAN+rVV10", "starting_structure": "a measured one from the Crystallography Open Database"}, "ground_state": {"method": "r²SCAN+rVV10", "program": "our DFT code", "energy_above_hull_meV_per_atom": 132, "magnetic_order": "none"}, "notes_on_the_results": {"notes": ["The remaining notes are on the crystal's structure and ground state.", "The crystal's relaxation began in space group P-1 with 41 atoms in the primitive cell, and ended within 0.03 Å of the higher symmetry of space group C2/m."]}, "run_times": {"this_property": ["Our DFT code, r²SCAN+rVV10 single point with Bader charges (41 atoms, 120 k-points): 25 s on 16 vCPUs (Intel Xeon)."]}}